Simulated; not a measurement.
{"formula": "BiOF", "space_group": "P4/nmm", "property": "Bader charges", "method": {"name": "r²SCAN, with Bader's analysis of the density", "program": "our DFT code", "known_error": "In our tests on over 100 crystals, our DFT code's and VASP's mean charges of an element differed by 0.01 e in the median, and by about 0.3 e at most, in perchlorates, where our DFT code's match a calculation with all the electrons."}, "notes": ["A Bader charge is not an oxidation state: in a salt it's usually smaller, and in an alloy it also counts how the atoms share the space.", "Our own script averages the atoms' charges, and gives any maximum of the density on a bond between two like atoms of a non-metal or metalloid to those atoms.", "The values leave out spin–orbit coupling.", "The remaining notes are on the crystal's structure and ground state.", "With spin–orbit coupling a gap in r²SCAN is usually too narrow, so it needn't be nearer the real one than the gap without."], "values": {"mean_charges_e": {"Bi": 2.06, "O": -1.23, "F": -0.83}, "mean_basin_volumes_Å3": {"Bi": 17.8, "O": 11.0, "F": 14.7}}, "structure": {"origin_choice": 2, "cell": {"a": 3.741, "c": 6.217}, "sites": [["Bi", "2c", 0.25, 0.25, 0.2077], ["O", "2a", 0.75, 0.25, 0], ["F", "2c", 0.25, 0.25, 0.6531]], "relaxed_in": "r²SCAN", "starting_structure": "a measured one from the Crystallography Open Database"}, "ground_state": {"method": "r²SCAN", "program": "our DFT code", "energy_above_hull_meV_per_atom": 0, "magnetic_order": "none"}, "notes_on_the_results": {"notes": ["The remaining notes are on the crystal's structure and ground state.", "Without spin–orbit coupling, a wide gap in r²SCAN of an oxide of Bi is typically within about 10% of the measured edge of absorption."]}, "run_times": {"this_property": ["Our DFT code, r²SCAN single point with Bader charges (6 atoms, 392 k-points): 5 s on 4 vCPUs (Intel Xeon)."]}}